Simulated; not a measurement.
{"formula": "Rb3AcSb2O6", "space_group": "P-3m1", "property": "relaxed structure and formation energy", "method": {"name": "r²SCAN", "program": "dft", "known_error": "On oxides and halides in our tests, it missed measured formation enthalpies by 0.07 eV per atom and volumes by 1% on average."}, "notes": ["A learned potential took the relaxation's first steps, and DFT finished it. No distortion of lower symmetry was looked for, except any that an order of spins or orbitals brings, so the crystal may be unstable against one.", "The values with spin–orbit coupling rest on a further run, with no atom moved. All the others leave it out.", "The hull is built from a list of measured and predicted phases of these elements, in the same method. Most of those were relaxed by a learned potential and then loosely by DFT, which in a few left the potential's cell as it was.", "A label such as Rb1 counts that element's sites, in the structure's order.", "The formation energy is relative to bcc Rb, fcc Ac, rhombohedral Sb and O₂ molecules.", "Our list of phases has no other structure of this formula, so none was compared.", "Actinium has no stable isotope, so this crystal is radioactive.", "The gap in r²SCAN is typically 20 to 30% too narrow, by our tests."], "values": {"formation_energy_eV_per_atom": -2.127, "energy_above_hull_meV_per_atom": 0, "cohesive_energy_eV_per_atom": 4.45, "band_gap_eV": 3.41, "gap_is_direct": false, "least_direct_gap_eV": 3.71, "density_g_per_cm3": 5.12, "volume_Å3_per_atom": 22.23, "magnetic_order": "none", "formation_energy_with_spin_orbit_eV_per_atom": -2.122, "band_gap_with_spin_orbit_eV": 3.4, "least_direct_gap_with_spin_orbit_eV": 3.64, "dimensions_of_bonding": 3, "is_polar": false, "nearest_neighbours_Å": {"Sb–O": 1.94, "Ac–O": 2.48, "Rb–O": 3.05}, "neighbours": {"Rb1": "6 O at 3.05 Å", "Rb2": "9 O (3 at 3.13 and 6 at 3.21 Å)", "Ac": "6 O at 2.48 Å [AcO₆ octahedron]", "Sb": "3 O at 1.94 Å [SbO₃ trigonal pyramid]", "O": "1 Sb at 1.94 Å, 1 Ac at 2.48 Å and 4 Rb (1 at 3.05, 1 at 3.13 and 2 at 3.21 Å)"}, "shortest_distances_of_other_pairs_Å": {"Rb–Sb": 3.57, "Rb–Ac": 3.79}, "lowest_mixture_of_other_formulas": [{"formula": "Rb4Sb2O5", "space_group": "Pnma", "share_of_atoms": 0.655, "formation_energy_eV_per_atom": -1.651, "structure_is_from": "the Materials Project"}, {"formula": "Ac3SbO7", "space_group": "Cmcm", "share_of_atoms": 0.306, "formation_energy_eV_per_atom": -3.108, "structure_is_by_analogy": true}, {"formula": "RbSb2", "space_group": "C2/m", "share_of_atoms": 0.024, "formation_energy_eV_per_atom": -0.421, "structure_is_from": "the Materials Project"}, {"formula": "RbSbO2", "space_group": "C2/c", "share_of_atoms": 0.016, "formation_energy_eV_per_atom": -1.634, "structure_is_from": "the Materials Project"}], "energy_above_that_mixture_meV_per_atom": -60}, "structure": {"cell": {"a": 6.374, "c": 7.58}, "sites": [["Rb", "1a", 0, 0, 0], ["Rb", "2d", "1/3", "2/3", 0.3486], ["Ac", "1b", 0, 0, 0.5], ["Sb", "2d", "1/3", "2/3", 0.8195], ["O", "6i", 0.18, 0.82, 0.6954]], "relaxed_in": "r²SCAN", "before_relaxation": {"source": "a calculated one from the Alexandria database", "space_group": "P-3m1", "cell": {"a": 6.455, "c": 7.687}, "sites": [["Rb", "1a", 0, 0, 0], ["Rb", "2d", "1/3", "2/3", 0.346], ["Ac", "1b", 0, 0, 0.5], ["Sb", "2d", "1/3", "2/3", 0.8147], ["O", "6i", 0.1787, 0.8213, 0.693]]}}, "notes_on_the_results": {"notes": ["Through its 6 O, Ac shares corners with 6 Sb. Through its 3 O, Sb shares corners with 3 Ac. That count leaves out Rb.", "The relaxed crystal is itself among the listed phases, one from Alexandria.", "No moments survive from a start with parallel spins.", "The band gap is indirect, from Γ to K. The least direct gap lies at a point near k = (0.18, 0.34, 0.31). Here k is in the reciprocal axes of the conventional cell."]}, "run_times": {"relaxation_and_ground_state": ["The learned potential PET-MAD, first guess at the structure, which DFT may not use (12 atoms): 17 s on 4 vCPUs (AMD EPYC).", "r²SCAN single point, 3 runs (12 atoms): from 12 s (3×3×3 k-mesh) to 24 s (36 k-points, spin-polarised) on 4 vCPUs (Intel Xeon), summing to 59 s.", "r²SCAN relaxation (12 atoms, 36 k-points, 7 steps): 53 s on 4 vCPUs (Intel Xeon).", "r²SCAN single point with band energies, 6 runs (12 atoms, 36 k-points): from 15 s (bands at 8 k-points) to 34 s (bands at 69 k-points) on 4 vCPUs (Intel Xeon), summing to 2.5 min.", "r²SCAN+SOC single point with band energies (12 atoms, 3×3×3 k-mesh, bands at 11 k-points): 34 s on 16 vCPUs (Intel Xeon).", "Together these used 28 vCPU-minutes."]}}